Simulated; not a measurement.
{"formula": "Bi2WO6", "space_group": "Aea2", "property": "orbital make-up of the electronic states", "method": {"name": "r²SCAN, with Löwdin's projections of the states", "program": "our DFT code", "known_error": "In our tests on 61 crystals, our DFT code and VASP agreed within 0.05 eV on a centre and 1 point on a share nine times in ten, but another choice of orbitals often changes a share by 10 to 60% of itself, and typically moves a centre by 0.1 eV, or by 0.3 for an early metal's d and 0.7 for a metal's p."}, "notes": ["Our DFT code projects the states on free atoms' orbitals, made orthogonal by Löwdin's method, and our own script averages over energy, so counts and shares are approximate.", "A shell's centre is the mean energy of the middle 80% of its filled states, over all its element's atoms, and its marks are the means around their 10% and 90% points. Its count includes its share of the bonds, so a formally empty shell has one too.", "What a shell has below the lowest energy that is counted, as in the 2s bands of N, O and F, is left out, so its count can be short.", "Energies are from the valence-band top, and states are counted down to −12 eV, or −17 for Bi 6s. A shell may have gaps between its marks, so its centre is a mean and needn't be a level. Weight in a distant band can pull a mark far out, and the centre too.", "The shares of the highest filled and the lowest empty state are means over any states that are degenerate with them. Those within 0.3 eV can differ, since a flatter band nearby can outweigh that state.", "The rest of the states lies in shells that aren't named, such as most elements' outer s, or in no orbital, as between the atoms. Most metals' empty p shells aren't projected on, so their neighbours' counts and shares take in part of that weight.", "These states are calculated without spin–orbit coupling, which would split Bi 6p and W 5d."], "values": {"filled_shells": {"Bi 6s": {"electrons_per_atom": 1.8, "centre_eV": -7.9, "lower_mark_eV": -9.7, "upper_mark_eV": -0.8}, "Bi 6p": {"electrons_per_atom": 1.3, "centre_eV": -3.29, "lower_mark_eV": -5.2, "upper_mark_eV": -1.0}, "W 5d": {"electrons_per_atom": 3.1, "centre_eV": -4.53, "lower_mark_eV": -6.3, "upper_mark_eV": -2.5}, "O 2p": {"electrons_per_atom": 4.9, "centre_eV": -2.63, "lower_mark_eV": -5.5, "upper_mark_eV": -0.7}}, "shares_within_0.3_eV_of_the_valence_band_top_percent": {"O 2p": 77, "Bi 6s": 14, "Bi 6p": 6, "W 5d": 1, "the rest": 2}, "shares_within_0.3_eV_of_the_conduction_band_bottom_percent": {"W 5d": 69, "O 2p": 25, "Bi 6p": 3, "the rest": 3}, "shares_of_the_highest_filled_state_percent": {"O 2p": 82, "Bi 6s": 10, "Bi 6p": 6, "the rest": 3}, "shares_of_the_lowest_empty_state_percent": {"W 5d": 69, "O 2p": 26, "Bi 6p": 3, "the rest": 2}}, "structure": {"cell": {"a": 5.496, "b": 16.562, "c": 5.518}, "sites": [["Bi", "8b", 0.0246, 0.1733, 0], ["W", "4a", 0, 0, 0.463], ["O", "8b", 0.0774, 0.1071, 0.3889], ["O", "8b", 0.2341, 0.2494, 0.7131], ["O", "8b", 0.2434, 0.4795, 0.1703]], "relaxed_in": "r²SCAN", "starting_structure": "a calculated one from the Materials Project"}, "ground_state": {"method": "r²SCAN", "program": "our DFT code", "energy_above_hull_meV_per_atom": 0, "magnetic_order": "none"}, "notes_on_the_results": {"notes": ["The remaining notes are on the crystal's structure and ground state.", "Without spin–orbit coupling, a wide gap in r²SCAN of an oxide of Bi is typically within about 10% of the measured edge of absorption."]}, "run_times": {"this_property": ["Our DFT code, r²SCAN single point with density of states (18 atoms, 5×5×5 k-mesh, 1,210-point k-mesh for the density of states): 62 s on 16 vCPUs (Intel Xeon)."]}}